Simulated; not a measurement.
{"formula": "OsPS", "space_group": "P2_1/c", "property": "Seebeck coefficient against doping and temperature", "of": {"carriers": "holes"}, "method": {"name": "Boltzmann equation at a constant relaxation time, on HSE06's bands with spin–orbit coupling, as our own script fitted them to its levels and r²SCAN's", "program": "The DFT code and BoltzTraP2 26.3.1", "known_error": "In our tests on 16 doped crystals with gaps under 1 eV in r²SCAN, it missed 66 measured coefficients by 20 μV/K in the median, and nine in ten by under 70."}, "notes": ["BoltzTraP2 interpolated the bands from 451 k-points that symmetry leaves distinct, and misses further points near the edges by about 1 meV.", "Each mass is that of one parabolic band with as many holes and the same conductivity or Seebeck coefficient.", "The values without an axis are for grains of all orientations side by side. In so low a symmetry the axes are the conductivity's principal ones, which are found anew at each doping and temperature.", "While one sign of carrier conducts, the coefficient depends on how the relaxation time changes with energy, and not on its length. The second set of values has scattering in proportion to the density of states, which in doped crystals missed measurements by more, nearly always falling short, and sometimes had the wrong sign.", "Doping only moves the Fermi level in the static crystal's bands, which is crude at 10²¹ per cm³. Phonon drag and polarons are left out, and whether the crystal can be so doped or so heated isn't calculated."], "caution": "Some of these results are doubtful; see the notes after them.", "values": {"net_doping_per_cm3": [1e+18, 1e+19, 1e+20, 1e+21], "seebeck_coefficient_microvolt_per_K": {"300 K": [640, 445, 269, 121], "600 K": [757, 559, 363, 174], "900 K": [794, 597, 399, 203]}, "seebeck_coefficient_with_scattering_by_density_of_states_microvolt_per_K": {"300 K": [464, 269, 103, 64], "600 K": [634, 436, 248, 115], "900 K": [716, 521, 326, 157]}, "seebeck_coefficient_by_axis_microvolt_per_K": {"best conducting": {"300 K": [624, 430, 270, 102], "600 K": [769, 570, 375, 188], "900 K": [807, 609, 411, 215]}, "second": {"300 K": [655, 458, 266, 137], "600 K": [743, 545, 348, 157], "900 K": [778, 581, 383, 186]}, "third": {"300 K": [644, 450, 280, 135], "600 K": [765, 567, 371, 179], "900 K": [797, 602, 403, 205]}}, "conductivity_over_relaxation_time_1e18_per_ohm_m_s": {"300 K": [0.027, 0.27, 2.5, 21], "600 K": [0.02, 0.2, 2.0, 18], "900 K": [0.017, 0.17, 1.7, 16]}, "conductivity_over_relaxation_time_by_axis_1e18_per_ohm_m_s": {"best conducting": {"300 K": [0.037, 0.36, 3.5, 28], "600 K": [0.028, 0.28, 2.8, 26], "900 K": [0.025, 0.25, 2.5, 24]}, "second": {"300 K": [0.036, 0.36, 3.2, 28], "600 K": [0.026, 0.26, 2.6, 22], "900 K": [0.021, 0.21, 2.0, 18]}, "third": {"300 K": [0.0087, 0.086, 0.8, 7.3], "600 K": [0.007, 0.07, 0.7, 6.6], "900 K": [0.0061, 0.061, 0.61, 5.8]}}, "undoped_seebeck_coefficient_microvolt_per_K": {"900 K": 30}, "undoped_seebeck_coefficient_with_scattering_by_density_of_states_microvolt_per_K": {"900 K": -354}, "undoped_seebeck_coefficient_by_axis_microvolt_per_K": {"best conducting": {"900 K": -216}, "second": {"900 K": 550}, "third": {"900 K": -256}}, "undoped_conductivity_over_relaxation_time_1e18_per_ohm_m_s": {"900 K": 0.00081}, "undoped_conductivity_over_relaxation_time_by_axis_1e18_per_ohm_m_s": {"best conducting": {"900 K": 0.0012}, "second": {"900 K": 0.00081}, "third": {"900 K": 0.00043}}, "undoped_carriers_of_each_sign_per_cm3": {"900 K": 2.4e+16}, "fermi_level_below_the_valence_band_top_eV": {"300 K": [-0.1, -0.04, 0.02, 0.11], "600 K": [-0.3, -0.18, -0.06, 0.08], "900 K": [-0.52, -0.34, -0.16, 0.03]}, "conductivity_mass_in_electron_masses": {"300 K": [1.0, 1.1, 1.1, 1.3], "600 K": [1.4, 1.4, 1.4, 1.5], "900 K": [1.6, 1.6, 1.6, 1.8]}, "seebeck_mass_in_electron_masses": {"300 K": [3.1, 3.2, 3.7, 4.6], "600 K": [3.9, 3.9, 3.9, 3.8], "900 K": [3.5, 3.5, 3.4, 3.3]}, "highest_power_factor_over_relaxation_time_1e10_W_per_m_K2_s": {"300 K": 32, "600 K": 56, "900 K": 66}, "doping_at_that_power_factor_per_cm3": {"300 K": 7e+20, "600 K": 1e+21, "900 K": 1e+21}, "seebeck_coefficient_at_that_power_factor_microvolt_per_K": {"300 K": 141, "600 K": 174, "900 K": 203}, "gap_of_these_bands_eV": 1.56}, "structure": {"cell": {"a": 5.775, "b": 5.779, "c": 5.84, "beta": 110.77}, "sites": [["Os", "4e", 0.2267, 0.0027, 0.2078], ["P", "4e", 0.3496, 0.1229, 0.626], ["S", "4e", 0.1632, 0.6225, 0.309]], "relaxed_in": "r²SCAN", "starting_structure": "a calculated one from the Materials Project"}, "ground_state": {"method": "r²SCAN", "program": "dft", "energy_above_hull_meV_per_atom": 74, "magnetic_order": "none"}, "notes_on_the_results": {"notes": ["The bands are r²SCAN's, corrected by a fit to HSE06's own levels at 40 k-points. Near the edges the fit misses a point that is left out of it by about 5 meV, on average.", "The bands have a gap of 1.56 eV, against a gap of 0.97 eV in r²SCAN with spin–orbit coupling.", "Within 0.3 eV of their top, the valence bands have maxima at the zone-boundary point k = (0, 0.5, 0.5) (one valley), at the zone-boundary point k = (0.5, 0, 0) (one valley, 0.05 eV lower), at the zone-boundary point k = (0, 0.5, 0) (one valley, 0.11 eV lower) and at the zone-boundary point k = (0, 0.5, 0.5) (one valley, 0.17 eV lower). Here k is in the reciprocal axes of the conventional cell. Valleys with a barrier of under 15 meV between them count as one.", "The undoped values hang on the gap, and the coefficient above all on the assumption that electrons and holes have the same relaxation time. At 900 K the two sets disagree even in its sign, so the bands alone don't settle it. At 900 K they hold only for a perfect crystal, since a real one's defects can outnumber so few carriers. At 300 and 600 K the gap is too wide for the sums to give them.", "The highest power factor is sought among the dopings of 10¹⁷ to 10²¹ per cm³ that give the coefficient the carriers' own sign, and leave the Fermi level within 0.5 eV of the gap. At 600 and 900 K it is still rising at one of those limits.", "The remaining notes are on the crystal's structure and ground state.", "The crystal lies 74 meV per atom above another structure of this formula, one from our own calculations in space group P2_1/c too but with its atoms arranged differently.", "At its size, the gap in r²SCAN is typically 20 to 40% too narrow, by our tests, and can be under half the real one."]}, "run_times": {"this_property": ["r²SCAN+SOC single point with band energies, 8 runs (12 atoms, 48 k-points): from 7 s (bands at 13 k-points) to 23 s (bands at 99 k-points) on 16 vCPUs (AMD EPYC), summing to 2.1 min.", "Gaussian-process model of a hybrid's correction to the bands, 3 runs: 1 s each on 4 vCPUs (AMD EPYC), summing to 3 s.", "HSE06+SOC single point with band energies, 2 runs (12 atoms, 3×3×3 k-mesh, light settings): 79 s (bands at 18 k-points) and 79 s (bands at 12 k-points) on 16 vCPUs (AMD EPYC).", "BoltzTraP2, band interpolation and Boltzmann transport (12 atoms, 6 bands, 451 irreducible k-points): 6 s on 4 vCPUs (AMD EPYC).", "BoltzTraP2, band interpolation and search for valleys (12 atoms, 6 bands, 451 irreducible k-points): 5 s on 4 vCPUs (AMD EPYC).", "Together these used 77 vCPU-minutes."]}}